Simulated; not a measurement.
{"fragment": "Al(iPr-amd)Cl", "formula": "AlC8H17N2Cl", "abbreviations": {"iPr-amd": "N,N'-diisopropylacetamidinate, C8H17N2"}, "face": "η₂-CuAl(001)", "about": "Part of a network of reactions for the thermal atomic layer deposition of CuAl on itself. The slab was cut from the crystal at rev-vdW-DF2's lattice (a = 12.064, b = 4.085, c = 6.914 Å), and is 11.3 Å thick, with its lowest 70% of atoms held and Al and Cu outermost. That cell is monoclinic, with β = 124.9°. In rev-vdW-DF2 it had the lowest surface energy of 43 endings of 6 low-index faces that aren't polar, each in its smallest cell, at chemical potentials midway between those of the film's equilibria with its two neighbouring solids. In rev-vdW-DF2's tests of this slab with Cl, CO and an adatom, a finer k-mesh than the energies' moved an energy of adsorption by up to 0.02 eV (1.6%), a wider cell (where the site was the same) by 0.01 eV (1.1%), and more held layers by 0.05 eV (3.6%), where the percentages are of those energies' mean size. The film is taken to be this form of the crystal, though it may grow in another, or be amorphous.", "method": "Plane-wave PAW DFT. rev-vdW-DF2 made the structures and vibrations, from starts that learned potentials proposed, and r²SCAN+rVV10, optB88-vdW and RPBE are single points on those structures. optB88-vdW is close kin to rev-vdW-DF2, so their agreement shows little, and RPBE has no dispersion, so it binds large fragments too weakly. A star marks what is adsorbed. Each fragment is alone in its cell on a clean face, where a film that grows is crowded and rough. Energies are electronic, with no zero-point energy unless they say so. The slab is Al72Cu66, with its lowest 96 atoms held, in a cell of 1.48 nm² by 30 Å, with a dipole correction. Its k-mesh is 2×2 shifted for structures and 3×3 shifted for energies, which are extrapolated from a Gaussian smearing of 0.2 eV. Each energy had a search for lower electronic states. rev-vdW-DF2's also tested for a magnet, and the other methods have spin only where it found one. Free molecules and solids were relaxed in rev-vdW-DF2 too, in cells and meshes of their own, and each method has one cutoff for them and the slab. Atoms count as bonded within 1.22 times the sum of their covalent radii plus 0.1 Å, and hollows of different stacking aren't told apart. Wavenumbers are with the slab held still, so by the reduced mass the stretch of a bond to one of its atoms is too low, by up to about half where that atom is much the lighter.", "search": "The learned potential PET-MAD relaxed 112 starts, which were made by docking it at random sites. It then tried 96 changes to the lowest. Another learned potential relaxed 144 more starts. DFT relaxed 4 of the proposed structures.", "known_errors": ["Against 9 binding energies of H, O and small molecules on Ru, Rh and Ir, derived from measurements, the mean absolute error was 0.33 eV (29% of the mean size) in rev-vdW-DF2, 0.49 (43%) in r²SCAN+rVV10, 0.33 (29%) in optB88-vdW and 0.29 (25%) in RPBE. In rev-vdW-DF2, all of them were too strong. RPBE's error is mostly that of NH₃ and two alkanes, which it binds too weakly or not at all. In rev-vdW-DF2, 7 differences between them of over 0.2 eV (0.61 on average) were 25% off, and 100% had the right sign. So rev-vdW-DF2 missed our pass mark (0.2 eV and 25%, with differences under 50% off and 85% right in sign). Trends between faces are barely tested. No measured case had a halogen, a precursor or a large ligand, or was on Mo or a compound.", "In all 26 whole reactions that were checked against tabulated enthalpies (of metal halides, carbonyls and RuO₄), all four methods put the way from the gaseous precursor to the film too far uphill, by a mean 1.6 to 1.9 eV a molecule (47% to 57% of the mean size). Their spread doesn't show this error, and how it's shared among the steps is unknown.", "A random 75 early fragments were searched again, about three times as hard and from another seed. In rev-vdW-DF2 that found a state over 0.1 eV lower (3% of a mean formation energy) in 6 of them, by at most 0.8 eV. The larger ones among them had had about 50 to 65 starts on PET-MAD, where later ones have 112."], "first_starts_that_became_something_else_on_PET-MAD": {"Al(iPr-amd)* + Cl*": 2}, "formation_energy_eV": {"reaction": "Al(solid) + 8 CH4(g) + 2 NH3(g) + HCl(g) → Al(iPr-amd)Cl* + 11 H2(g)", "rev-vdW-DF2": 2.6, "r²SCAN+rVV10": 3.33, "optB88-vdW": 2.09, "RPBE": 6.5, "range": "4.41 eV, 121% of their mean size (1.24 eV without RPBE)", "signs": "agree"}, "in_rev-vdW-DF2": {"bonded": "Al to 2 Al and 1 Cu; C to 1 Al; N to 1 Al (×2)", "bonds_to_the_slab_Å": {"Al1–Cu(s)": [2.36], "Al1–Al(s)": [2.86, 2.86], "C6–Al(s)": [2.1], "N7–Al(s)": [2.02], "N18–Al(s)": [2.02]}, "own_bonds_Å": {"Al1–C6": 2.5, "C2–C6": 1.52, "Al1–N7": 1.96, "C6–N7": 1.58, "N7–C8": 1.51, "C8–C10": 1.53, "C8–C14": 1.53, "Al1–N18": 1.96, "C6–N18": 1.58, "N18–C19": 1.51, "C19–C21": 1.53, "C19–C25": 1.53, "Al1–Cl29": 2.15}, "bader_charge_e": -1.11, "bader_charges_e": {"Al1": 2.17, "C2": 0.02, "C6": -0.11, "N7": -1.46, "C8": 0.32, "C10": 0.0, "C14": -0.01, "N18": -1.46, "C19": 0.32, "C21": 0.0, "C25": -0.01, "Cl29": -0.82}, "work_function_eV": {"clean": 4.1, "with_it": 3.83}, "d_band_centre_of_the_bonded_atoms_when_clean_eV": -3.42, "largest_move_of_a_slab_atom_Å": 0.52, "poses_and_their_eV_above_it_on_the_structures_mesh": [["Al to 2 Al and 1 Cu; C to 1 Al; N to 1 Al (×2)", 0.0], ["Al to 2 Al and 1 Cu; C to 1 Al; N to 1 Al (×2)", 0.18], ["Al to 2 Al and 1 Cu; N to 1 Al", 0.64], ["Al to 1 Al and 1 Cu; N to 1 Al", 0.68]], "structure_Å": "Al1 0.00 0.00 2.13; C2 -3.29 -1.13 3.17; H3 -4.20 -0.52 3.11; H4 -3.63 -2.17 3.11; H5 -2.85 -0.98 4.17; C6 -2.37 -0.81 2.00; N7 -1.83 0.67 2.07; C8 -2.39 1.57 3.15; H9 -2.43 0.98 4.08; C10 -3.79 2.11 2.84; H11 -3.72 2.89 2.06; H12 -4.49 1.34 2.49; H13 -4.21 2.58 3.74; C14 -1.45 2.76 3.40; H15 -1.36 3.38 2.49; H16 -1.89 3.39 4.19; H17 -0.45 2.45 3.72; N18 -1.04 -1.66 2.07; C19 -0.92 -2.70 3.15; H20 -1.31 -2.27 4.08; C21 -1.69 -3.99 2.85; H22 -1.72 -4.63 3.74; H23 -2.72 -3.82 2.51; H24 -1.16 -4.56 2.06; C25 0.55 -3.06 3.40; H26 1.01 -3.50 2.49; H27 1.15 -2.20 3.71; H28 0.60 -3.82 4.19; Cl29 1.17 0.41 3.89; Cu(s) 0.65 0.21 -0.13; Al(s) -1.54 1.51 0.25; Al(s) -0.30 -2.14 0.25; Al(s) -3.44 -1.17 0.23"}, "run_times": ["a search for a fragment's poses with the learned potential PET-MAD (167 atoms): 1,624 s on 16 vCPUs (AMD EPYC).", "relaxations with a learned potential, and not DFT (167 atoms): 33 s on one shared H100.", "rev-vdW-DF2 relaxation of a slab, 5 runs (138 to 167 atoms): 83 to 605 s each on 16 vCPUs (AMD EPYC, Intel Xeon).", "rev-vdW-DF2 single point on a slab, with a search for lower electronic states, 2 runs (138 atoms): 58 to 892 s each on 16 vCPUs (AMD EPYC, Intel Xeon).", "r²SCAN+rVV10 single point on a slab, with a search for lower electronic states, 2 runs (138 to 167 atoms): 311 to 401 s each on 16 vCPUs (AMD EPYC).", "optB88-vdW single point on a slab, with a search for lower electronic states, 2 runs (138 to 167 atoms): 135 to 238 s each on 16 vCPUs (AMD EPYC, Intel Xeon).", "RPBE single point on a slab, with a search for lower electronic states, 2 runs (138 to 167 atoms): 166 to 207 s each on 16 vCPUs (Intel Xeon).", "a run of the DFT code that needed more memory (167 atoms): 1,455 s on 16 vCPUs (Intel Xeon).", "rev-vdW-DF2 single point on a slab, with a search for lower electronic states (167 atoms): 358 s on 32 vCPUs (AMD EPYC).", "rev-vdW-DF2 force constants of an adsorbate by finite differences in the DFT code, 5 runs (167 atoms): 976 to 2,120 s each on 16 vCPUs (AMD EPYC, Intel Xeon)."]}